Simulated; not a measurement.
{"formula": "Sn", "space_group": "P6/mmm", "property": "relaxed structure and formation energy", "method": {"name": "r²SCAN", "program": "dft", "known_error": "On elements in our tests, it missed measured volumes by 1.5% on average. Its competing phases and elements may have used any of our builds. Put on one zero, their energies agreed within 0.13 meV per atom in nine of ten, but about one magnetic run in fifty ended in another state."}, "notes": ["The values with spin–orbit coupling rest on a further run, with no atom moved. All the others leave it out.", "The hull is built from a list of measured and predicted phases of these elements, in the same method. Most of those were relaxed by a learned potential and then loosely by DFT, which in a few left the potential's cell as it was.", "The states at the Fermi level are averaged over about 0.1 eV.", "The formation energy is relative to grey Sn.", "r²SCAN puts grey tin, the reference for Sn, about 0.1 eV per atom too far below white tin, the metal (against the real difference in Mehl et al., arXiv:2010.07168). So a metal's formation energy can be about 0.1 eV too high for each Sn atom, as our fit to measured intermetallics also finds, with a wide scatter. That changes its energy above the hull only where elemental Sn is a competing phase."], "values": {"formation_energy_eV_per_atom": 0.136, "energy_above_hull_meV_per_atom": 136, "cohesive_energy_eV_per_atom": 3.12, "band_gap_eV": 0.0, "states_at_fermi_level_per_eV_per_atom": 0.47, "unenhanced_sommerfeld_coefficient_mJ_per_K2_per_mol_of_atoms": 1.11, "density_g_per_cm3": 7.17, "volume_Å3_per_atom": 27.51, "magnetic_order": "none", "formation_energy_with_spin_orbit_eV_per_atom": 0.138, "band_gap_with_spin_orbit_eV": 0.0, "states_at_fermi_level_with_spin_orbit_per_eV_per_atom": 0.47, "dimensions_of_bonding": 3, "is_polar": false, "nearest_neighbours_Å": {"Sn–Sn": 3.02}, "neighbours": {"Sn": "8 Sn (2 at 3.02 and 6 at 3.24 Å) [hexagonal bipyramid]"}}, "measured": ["Measured on Sn (I41/amd): Sommerfeld coefficient 1.74 mJ/(K²·mol of atoms).", "Measured on Sn (phase not stated): Sommerfeld coefficient 1.78 mJ/(K²·mol of atoms) (extrapolated to 0 K).", "Measured on Sn (I41/amd): Sommerfeld coefficient 1.78 mJ/(K² mol of atoms) (from the heat capacity).", "Measured on Sn (α, Fd-3m): band gap 0.0 eV (300 K).", "Measured on Sn (α (gray tin), Fd-3m): band gap 0.0 eV (zero-gap).", "Measured on Sn (α (gray tin)): band gap 0.0 eV.", "Measured on Sn (I41/amd): cohesive energy 302.1 kJ/mol (enthalpy of atomization at 298 K).", "Measured on Sn (I41/amd): cohesive energy 3.14 eV per atom (0 K).", "Measured on Sn (I41/amd): cohesive energy 301.7 kJ/mol.", "Measured on Sn (A5, I41/amd): density 7.3 g/cm³ (298 K).", "Measured on Sn (white tin (β, body-centred tetragonal), I41/amd): density 7.3 g/cm³.", "Measured on Sn (grey tin, Fd-3m): formation enthalpy -2.09 kJ/mol, or -0.0217 eV/atom (298 K, relative to white tin).", "Measured on Sn (grey, Fd-3m): formation enthalpy -2.09 kJ/mol (298 K, relative to white Sn).", "Measured on Sn (grey, Fd-3m): formation enthalpy -2.1 kJ/mol (relative to white Sn).", "Measured on Sn (I41/amd): volume 27.05 Å³/atom (diffraction).", "Measured on Sn (I41/amd): volume 27.06 Å³/atom (298 K, diffraction)."], "structure": {"cell": {"a": 3.241, "c": 3.025}, "sites": [["Sn", "1a", 0, 0, 0]], "relaxed_in": "r²SCAN", "before_relaxation": {"source": "a calculated one from the Open Quantum Materials Database", "space_group": "Cmcm", "cell": {"a": 3.272, "b": 5.823, "c": 5.793}, "sites": [["Sn", "4c", 0, 0.1032, 0.25]]}}, "notes_on_the_results": {"notes": ["DFT reaches this structure both by itself and after a learned potential has taken the relaxation's first steps. No distortion of lower symmetry was looked for, except any that an order of spins or orbitals brings, so the crystal may be unstable against one.", "The crystal's relaxation began in space group Cmcm with 2 atoms in the primitive cell, and ended within 0.03 Å of the higher symmetry of space group P6/mmm.", "Another structure of this formula, a measured one (COD 9008568) in space group Fd-3m, lies 135 meV per atom below the crystal. That structure has a formation energy of 0.000 eV per atom and 35.6 Å³ per atom, and is listed with 2 atoms in its primitive cell. On its own mesh of k-points, that structure's gap is zero in r²SCAN.", "No moments survive from a start with parallel spins."]}, "run_times": {"relaxation_and_ground_state": ["The learned potential PET-MAD, first guess at the structure, which DFT may not use (2 atoms): 12 s on 4 vCPUs (AMD EPYC).", "r²SCAN single point, 3 runs (spin-polarised): from 5 s (1 atom, 392 k-points) to 7 s (2 atoms, 180 k-points) on 4 vCPUs (AMD EPYC), summing to 18 s.", "r²SCAN relaxation, 6 runs: from 9 s (1 atom, 4,352 k-points, 5 steps) to 34 s (2 atoms, 1,792 k-points, 13 steps) on 4 vCPUs (AMD EPYC), summing to 1.7 min.", "r²SCAN relaxation (2 atoms, 4,320 k-points, 7 steps): 19 s on 16 vCPUs (AMD EPYC).", "r²SCAN single point with band energies (1 atom, 1,872 k-points, bands at 536 k-points): 8 s on 4 vCPUs (AMD EPYC).", "r²SCAN single point with density of states (1 atom, 5,700 k-points): 12 s on 4 vCPUs (AMD EPYC).", "r²SCAN+SOC single point with density of states (1 atom, 5,700 k-points): 16 s on 4 vCPUs (AMD EPYC).", "Together these used 16 vCPU-minutes."]}}